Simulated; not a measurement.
{"formula": "Mn4FeGa", "space_group": "C2/m", "property": "orbital make-up of the electronic states", "method": {"name": "r²SCAN, with Löwdin's projections of the states", "program": "our DFT code", "known_error": "In our tests on 61 crystals, our DFT code and VASP agreed within 0.05 eV on a centre and 1 point on a share nine times in ten, but another choice of orbitals often changes a share by 10 to 60% of itself, and typically moves a centre by 0.1 eV, or by 0.3 for an early metal's d and 0.7 for a metal's p."}, "notes": ["Our DFT code projects the states on free atoms' orbitals, made orthogonal by Löwdin's method, and our own script averages over energy, so counts and shares are approximate.", "A shell's centre is the mean energy of the middle 80% of its filled states, over all its element's atoms, and its marks are the means around their 10% and 90% points. Its count includes its share of the bonds, so a formally empty shell has one too.", "Energies are from the Fermi level, and states are counted down to −12 eV, or −17 for Ga 4s and Ga 4p. A shell may have gaps between its marks, so its centre is a mean and needn't be a level. Weight in a distant band can pull a mark far out, and the centre too.", "Densities of states are of both spins, and are converged to about 5%, except beside narrow peaks and in dips. Those at the Fermi level are averaged over about 0.1 eV, so beside a steep edge they take in its tail.", "The rest of the states lies in shells that aren't named, such as most elements' outer s, or in no orbital, as between the atoms. Most metals' empty p shells aren't projected on, so their neighbours' counts and shares take in part of that weight.", "The remaining notes are on the crystal's structure and ground state.", "r²SCAN puts the magnetic metals Cr, Fe and Co too low in energy beside many of their compounds, so one that has been made can seem unstable, most of all where that element is among its competing phases.", "r²SCAN can give a metal moments that are too large, or that the real one lacks, and can choose the wrong order.", "r²SCAN's large moments on Mn made several metals' volumes over 5% too large in our tests."], "caution": "The crystal's structure or ground state is in some doubt; see the notes after the results.", "structure": {"cell": {"a": 9.092, "b": 3.158, "c": 5.88, "beta": 108.75}, "sites": [["Mn", "4i", 0.3341, 0, 0.1586], ["Mn", "4i", 0.3351, 0, 0.6772], ["Fe", "2a", 0, 0, 0], ["Ga", "2c", 0, 0, 0.5]], "relaxed_in": "r²SCAN", "starting_structure": "a calculated one from the Alexandria database"}, "values": {"filled_shells": {"Mn 3d": {"electrons_per_atom": 5.7, "centre_eV": -2.86, "lower_mark_eV": -4.3, "upper_mark_eV": -0.9}, "Fe 3d": {"electrons_per_atom": 6.9, "centre_eV": -1.62, "lower_mark_eV": -3.9, "upper_mark_eV": -0.5}, "Ga 4s": {"electrons_per_atom": 1.3, "centre_eV": -7.26, "lower_mark_eV": -9.4, "upper_mark_eV": -2.5}, "Ga 4p": {"electrons_per_atom": 2.9, "centre_eV": -3.58, "lower_mark_eV": -6.6, "upper_mark_eV": -0.9}}, "states_at_the_fermi_level_per_eV_per_atom": 0.4, "mean_states_per_eV_per_atom_in_ranges_from_the_fermi_level": {"−1.5 to 0 eV": 0.99, "−0.3 to 0 eV": 0.59, "0 to 0.3 eV": 0.44, "0 to 1.5 eV": 0.75}, "shares_at_the_fermi_level_percent": {"Mn 3d": 50, "Fe 3d": 19, "Ga 4p": 12, "Ga 4s": 1, "the rest": 18}, "states_at_the_fermi_level_per_eV_per_atom_of_its_element": {"Mn 3d": 0.3, "Fe 3d": 0.45, "Ga 4s": 0.031, "Ga 4p": 0.3}}, "ground_state": {"method": "r²SCAN", "program": "our DFT code", "energy_above_hull_meV_per_atom": 4, "magnetic_order": "antiferromagnetic"}, "notes_on_the_results": {"notes": ["Within 1.5 eV of the Fermi level the density of states, per eV and atom and averaged over about 0.1 eV, is highest (1.39) at −0.65 eV. It stays above half of that from −1.33 to −0.28 eV. Within 1.5 eV of the Fermi level it is lowest (0.36) at +0.40 eV.", "The remaining notes are on the crystal's structure and ground state.", "The crystal's relaxation moved far from the starting structure."]}, "run_times": {"this_property": ["Our DFT code, r²SCAN single point with density of states (12 atoms, 308 k-points, 2,016-point k-mesh for the density of states, spin-polarised): 47 s on 16 vCPUs (AMD EPYC)."]}}